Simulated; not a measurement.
{"formula": "YGaO3", "space_group": "C2/c", "property": "orbital make-up of the electronic states", "method": {"name": "r²SCAN, with Löwdin's projections of the states", "program": "our DFT code", "known_error": "In our tests on 61 crystals, our DFT code and VASP agreed within 0.05 eV on a centre and 1 point on a share nine times in ten, but another choice of orbitals often changes a share by 10 to 60% of itself, and typically moves a centre by 0.1 eV, or by 0.3 for an early metal's d and 0.7 for a metal's p."}, "notes": ["Our DFT code projects the states on free atoms' orbitals, made orthogonal by Löwdin's method, and our own script averages over energy, so counts and shares are approximate.", "A shell's centre is the mean energy of the middle 80% of its filled states, over all its element's atoms, and its marks are the means around their 10% and 90% points. Its count includes its share of the bonds, so a formally empty shell has one too.", "What a shell has below the lowest energy that is counted, as in the 2s bands of N, O and F, is left out, so its count can be short.", "Energies are from the valence-band top, and states are counted down to −12 eV, or −17 for Ga 4s. A shell may have gaps between its marks, so its centre is a mean and needn't be a level. Weight in a distant band can pull a mark far out, and the centre too.", "The shares of the highest filled and the lowest empty state are means over any states that are degenerate with them. Those within 0.3 eV can differ, since a flatter band nearby can outweigh that state.", "The d shell of Y is wide enough to take in part of the neighbours' states, so its weight in the filled states can be too high.", "The remaining notes are on the crystal's structure and ground state.", "Another structure of this formula, one from the Materials Project in space group P6_3cm, lies 17 meV per atom below the crystal.", "The gap in r²SCAN is typically 20 to 30% too narrow, by our tests."], "caution": "Some of these results are doubtful; see the notes after them.", "structure": {"cell": {"a": 10.177, "b": 9.454, "c": 5.655, "beta": 101.61}, "sites": [["Y", "4e", 0, 0.0973, 0.25], ["Y", "4e", 0, 0.6925, 0.25], ["Ga", "8f", 0.2041, 0.4068, 0.2843], ["O", "8f", 0.1115, 0.1013, 0.6377], ["O", "8f", 0.1196, 0.258, 0.1169], ["O", "8f", 0.1442, 0.4416, 0.5726]], "relaxed_in": "r²SCAN", "starting_structure": "a calculated one from the Alexandria database"}, "values": {"filled_shells": {"Y 4d": {"electrons_per_atom": 1.1, "centre_eV": -2.38, "lower_mark_eV": -4.2, "upper_mark_eV": -1.0}, "Ga 4s": {"electrons_per_atom": 0.5, "centre_eV": -5.28, "lower_mark_eV": -9.9, "upper_mark_eV": -3.9}, "Ga 4p": {"electrons_per_atom": 0.8, "centre_eV": -3.02, "lower_mark_eV": -4.1, "upper_mark_eV": -1.7}, "O 2p": {"electrons_per_atom": 5.0, "centre_eV": -1.88, "lower_mark_eV": -4.1, "upper_mark_eV": -0.5}}, "shares_within_0.3_eV_of_the_valence_band_top_percent": {"O 2p": 96, "Y 4d": 2, "the rest": 2}, "shares_within_0.3_eV_of_the_conduction_band_bottom_percent": {"Ga 4s": 27, "O 2p": 10, "Ga 4p": 3, "Y 4d": 2, "the rest": 57}, "shares_of_the_highest_filled_state_percent": {"O 2p": 98, "the rest": 2}, "shares_of_the_lowest_empty_state_percent": {"Ga 4s": 27, "O 2p": 8, "Y 4d": 2, "Ga 4p": 2, "the rest": 62}}, "ground_state": {"method": "r²SCAN", "program": "our DFT code", "energy_above_hull_meV_per_atom": 55, "magnetic_order": "none"}, "notes_on_the_results": {"notes": ["The rest of the states lies in shells that aren't named, such as most elements' outer s, or in no orbital, as between the atoms. At the conduction-band bottom it is so large that the named shells are a poor description. Most metals' empty p shells aren't projected on, so their neighbours' counts and shares take in part of that weight.", "The remaining notes are on the crystal's structure and ground state.", "Another structure of this formula, one built by analogy in space group Pnma, lies 24 meV per atom below the crystal."]}, "run_times": {"this_property": ["Our DFT code, r²SCAN single point with density of states (20 atoms, 80 k-points, 640-point k-mesh for the density of states): 64 s on 16 vCPUs (AMD EPYC)."]}}